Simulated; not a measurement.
{"subject": "Diffusion of one Pt adatom on W(110) under 3% of biaxial tension", "series": ["Adatoms on W(110) under 3% of biaxial tension, in which the adatom changes", "Pt adatoms on W(110), under strain, in which the biaxial strain changes"], "substrate": "The cell has W₆₄ and one adatom, in 11.28 × 11.28 Å at 109°, and is 22.2 Å high. It was cut from the bcc crystal (a = 3.162 Å in r²SCAN+rVV10), with close-packed rows along x, and its lowest 32 atoms are held. The clean slab was relaxed in each semilocal method, also from one random shake, which found nothing lower by over 0.02 eV. No other reconstruction was tried, whatever the real face does.", "method": {"r²SCAN+rVV10": "Plane-wave PAW in the DFT code, with a cutoff of 570 eV (the middle of a smooth one), 3 × 3 k-points centred on Γ, Gaussian smearing of 0.15 eV extrapolated to zero, and a dipole correction. Sites and saddles were run without spin, unless a test of each found a lower magnetic state. Each site and saddle is converged to 0.03 eV/Å on DFT's own forces, and each saddle's DFT curvature along its path is negative or nearly zero, unless a doubt says otherwise. Forces had an SCF tolerance of 1e-6 eV an atom, which is looser than the default. Each energy had the default, and the program's search for lower electronic states.", "PBEsol": "Converged in the same way at its own lattice constant (-0.2%), with a cutoff of 420 eV. Its points began at r²SCAN+rVV10's, and it had no search of its own for other sites or paths.", "RPBE": "Converged in the same way at its own lattice constant (+1.1%), with a cutoff of 420 eV. Its points began at r²SCAN+rVV10's, and it had no search of its own for other sites or paths.", "search": "The learned potential PET-MAD-S v1.6.0 and then PET-OMAD-S v1.0.0, corrected to this case's 7 r²SCAN+rVV10 points, proposed the structures. From 6 unlike places it found 1 site and traced 3 paths between sites, and 3 exchanges with one surface atom, of which DFT followed the lowest if it came within about 0.6 eV of the hops. Every energy here is DFT's, but which sites a saddle joins, and the stability of each point in other directions, rest on that corrected potential. An exchange that DFT didn't follow can still end far below the adatom's lowest site.", "left_out": "The energies have no zero-point or thermal part, and no spin–orbit coupling. The cell is neutral, and the surface has no defects but those named."}, "known_errors": ["No measurement on a strained, capped, alloyed or partly covered metal was compared. Against 87 measured barriers on flat faces, mostly of metals, r²SCAN+rVV10's median error is 26% (0.08 eV), more often too high than too low, which misses our mark of 20%. Between cases that share an adatom or a substrate and differ by over 0.1 eV, it has the right order in 169 of 186 pairs, with a mean error of 47% of the mean difference. The measurements have errors too, and those of different laboratories sometimes differ severalfold. On the 67 that all three have, the median errors are 25% in r²SCAN+rVV10, 26% in PBEsol and 19% in RPBE.", "Against 26 measured adsorption energies of metal atoms, nearly all on metals, r²SCAN+rVV10's median error is 26% (0.53 eV; always guessing the measured median gives 15%), and it binds too strongly in 21. That misses our mark of 10%.", "A harder search from other starts, begun on another potential, was made for 24 random cases of this sort. It changed none of 31 barriers by over 0.03 eV, and 2 more had a value in only one of the searches. Rearranged structures are only met by chance, and it met one over 0.1 eV below the usual search's lowest in 1 of those cases. In one its lowest site was 1.6 eV (20%) higher.", "In 15 random cases on flat metals, two more layers with a finer k-mesh and more vacuum changed barriers by a mean of 0.01 eV (2% of their mean size) and at most 0.03 eV, and adsorption energies by a mean of 0.04 eV (1% or less of their mean size) and at most 0.14 eV. In 1 case the larger cell gave no barrier. In one more the two cells' lowest sites were unlike structures, 2.8 eV apart.", "In 11 random cases on flat metals, a wider cell changed barriers by a mean of 0.01 eV (3% of their mean size) and at most 0.07 eV, and adsorption energies by a mean of 0.04 eV (1% of their mean size) and at most 0.11 eV. In one more the two cells' lowest sites were unlike structures, 1.1 eV apart."], "meanings": "An adsorption energy is from the clean slab and the free atom, and is negative where the atom binds. A barrier for hopping is the highest saddle on the lowest route that was found from the adatom's lowest site to a copy of it, less that site's energy. A structure counts as rearranged, and not as a site, if an atom of the slab has left its place, or if the adatom lies over 2 Å below where it would touch the slab from above (by covalent radii).", "energies_eV": {"barrier for hopping, in the easiest direction": {"r²SCAN+rVV10": 0.588, "PBEsol": 0.602, "RPBE": 0.504}, "adsorption energy": {"r²SCAN+rVV10": -6.987, "PBEsol": -7.21, "RPBE": -5.982}}, "agreement_between_methods": ["The barrier for hopping spans 0.098 eV among these 3 methods, or 17% of their mean size.", "The adsorption energy spans 1.228 eV among these 3 methods, or 18% of their mean size.", "They agree on the sign of each energy that more than one of them gives."], "rates_per_second": {"about": "At 25, 100, 250 and 400 °C, for crossing one copy of that saddle from the site that its barrier counts from, by transition-state theory with no tunnelling or recrossing. Every method takes r²SCAN+rVV10's prefactors, which treat the adatom alone, on a held slab, as a quantum harmonic oscillator. The prefactors haven't been checked against measurements, and an error of 0.1 eV in a barrier changes a rate 49-fold at 25 °C and 5.6-fold at 400 °C.", "hopping, in the easiest direction": {"prefactor": "6.2e11, 6.2e11, 6.2e11, 6.2e11 (from vibrations of 0.7, 2.7 and 4.3 THz at the site, and 2.7 and 4.6 THz across the saddle)", "r²SCAN+rVV10": "7.1e1, 7.1e3, 1.3e6, 2.5e7", "PBEsol": "4.1e1, 4.6e3, 9.8e5, 1.9e7", "RPBE": "1.9e3, 9.6e4, 8.6e6, 1.0e8", "fastest_over_slowest": "45, 21, 8.8, 5.4"}}, "routes_in_r²SCAN+rVV10": {"barrier for hopping, in the easiest direction": "Routes of this height span the whole plane. On the corrected potential one of them has 2 moves, of 0.4 and 2.5 Å, and advances by (-0.9, 2.7) Å."}, "sites_and_saddles_in_r²SCAN+rVV10": {"lowest site": {"place": "0.2 Å from a long bridge (the lattice's own site)", "nearest_neighbours_A": "2 W at 2.52, 1 W at 2.77", "height_over_the_clean_slab's_outermost_atom_A": 1.83, "most_displaced_atom_of_the_slab": "W, by 0.13 Å", "adatom's_Bader_charge_e": -0.85, "adatom's_Hirshfeld_moment_muB": 0.0, "change_in_the_work_function_eV": -0.13, "atoms_around_the_adatom_A": "Pt 0.00 0.00 0.00; W 0.86 1.55 -1.80; W -1.17 -1.33 -1.80; W 1.74 -1.23 -1.77; W -2.02 1.43 -1.79; W -0.15 0.10 -3.91"}, "saddle of the hop": {"energy_over_the_lowest_site_eV": 0.588, "place": "a short bridge", "nearest_neighbours_A": "2 W at 2.46", "height_over_the_clean_slab's_outermost_atom_A": 1.95, "most_displaced_atom_of_the_slab": "W, by 0.12 Å", "adatom's_Bader_charge_e": -0.8, "adatom's_Hirshfeld_moment_muB": 0.0, "change_in_the_work_function_eV": -0.12, "adatom's_rough_share_of_the_motion_along_the_path": 0.95, "atoms_around_the_adatom_A": "Pt 0.00 0.00 0.00; W -1.52 -0.01 -1.93; W 1.52 0.01 -1.93; W -0.48 -2.68 -1.91; W 0.48 2.68 -1.92; W 2.36 -2.66 -1.94; W -2.36 2.66 -1.94"}}, "clean_surface": {"work_function_eV": {"r²SCAN+rVV10": 4.85, "PBEsol": 4.8, "RPBE": 4.55}, "top_layer's_d_band_centre_from_the_Fermi_level_eV": {"r²SCAN+rVV10": {"W": 0.07}}}, "free_atom": {"moment_muB": {"r²SCAN+rVV10": 2.0, "PBEsol": 2.0, "RPBE": 2.0}, "has_fractional_occupations_in": ["PBEsol"]}, "run_times": ["r²SCAN+rVV10 relaxation of a bulk metal in the DFT code (1 atoms): 9 s on 8 vCPUs (AMD EPYC).", "r²SCAN+rVV10 relaxation of a clean slab (64 atoms): 387 s on 16 vCPUs (AMD EPYC).", "search for sites and paths on the learned potential PET-MAD-S v1.6.0 (65 atoms): 126 s on 8 vCPUs (AMD EPYC).", "r²SCAN+rVV10 single points that steer the search in the DFT code (65 atoms): 18 s on one H100.", "search for sites and paths on the learned potential PET-OMAD-S v1.0.0, corrected to the DFT points so far, 2 runs (65 atoms): 106 to 152 s each on 8 vCPUs (Intel Xeon).", "r²SCAN+rVV10 points that settle a minimum, and its search for lower states, in the DFT code (65 atoms): 45 s on one H100.", "r²SCAN+rVV10 points that settle a saddle, and its search for lower states, in the DFT code (65 atoms): 48 s on one H100.", "r²SCAN+rVV10 single point of a clean slab, with the search for lower states, in the DFT code (64 atoms): 539 s on 16 vCPUs (AMD EPYC).", "r²SCAN+rVV10 states of a free atom in the DFT code (1 atoms): 323 s on 8 vCPUs (AMD EPYC).", "r²SCAN+rVV10 single points for the adatom's vibrations in the DFT code, 2 runs (65 atoms): 28 to 34 s each on one H100.", "PBEsol relaxation of a bulk metal in the DFT code (1 atoms): 8 s on 8 vCPUs (AMD EPYC).", "PBEsol relaxation of a clean slab, 2 runs (64 atoms): 20 to 214 s each on 16 vCPUs (AMD EPYC).", "PBEsol single point of a clean slab, with the search for lower states, in the DFT code (64 atoms): 203 s on 16 vCPUs (AMD EPYC).", "PBEsol states of a free atom in the DFT code (1 atoms): 16 s on 8 vCPUs (AMD EPYC).", "PBEsol points that settle a minimum, and its search for lower states, in the DFT code (65 atoms): 26 s on one H100.", "PBEsol points that settle a saddle, and its search for lower states, in the DFT code (65 atoms): 29 s on one H100.", "RPBE relaxation of a bulk metal in the DFT code (1 atoms): 7 s on 8 vCPUs (AMD EPYC).", "RPBE relaxation of a clean slab, 2 runs (64 atoms): 21 to 214 s each on 16 vCPUs (AMD EPYC).", "RPBE single point of a clean slab, with the search for lower states, in the DFT code (64 atoms): 213 s on 16 vCPUs (AMD EPYC).", "RPBE states of a free atom in the DFT code (1 atoms): 24 s on 8 vCPUs (AMD EPYC).", "RPBE points that settle a minimum, and its search for lower states, in the DFT code (65 atoms): 41 s on one H100.", "RPBE points that settle a saddle, and its search for lower states, in the DFT code (65 atoms): 36 s on one H100."]}